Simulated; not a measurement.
{"material": "amorphous B₀.₈Ta₀.₂O₁.₇ on GaN", "family": "amorphous insulators on GaN and silicon carbide", "design": {"channel": "GaN", "host": "B", "guest": "Ta", "share": 0.2, "nitrogen": 0}, "what": "one periodic stack of amorphous B₀.₈Ta₀.₂O₁.₇ and GaN(0001), with two interfaces", "formula": "Ga120Ta9B37H18N120O87", "method": "Quenched from the melt with the learned potential PET-MAD, and partly relaxed in r²SCAN with the channel's inner planes held. The barriers use this stack's line-up, HSE06 edges for the channel, and dielectric-dependent PBE0 edges for the vibrating glass. The channel is two mirrored halves, whose backs are capped with hydrogen and face each other across a gap.", "check_against_measurements": {"summary": "Barriers for holes were compared with 18 photoemission values from three groups, mostly of simple oxides on GaN. A change of insulator within one group's values was 0.63 eV off, against 1.03 eV for predicting no change, but among the metal oxides alone it was hardly better than predicting no change. Barriers for electrons failed the same check (1.6 eV off, no better than no change), and oxynitrides, the interface's own dipole and the other properties are unchecked.", "properties": {"barrier for holes": {"bar": "missed, with an error in a change of 0.63 eV, where 0.5 was allowed and predicting no change gives 1.03", "least_change_taken_as_resolved": "0.65 eV"}}, "failed": {"barrier for electrons": "an error in a change of 1.63 eV, against a bar of 0.50 and 1.60 for predicting no change"}}, "known_limit": "Against 12 measured cases on GaN and SiC, ten of this method's conduction edges were within about 0.8 eV, as often high as low. MgO's was about 3 eV too low, and that of an oxide of Al and Ti 1.5 eV too high. So a change in the barrier for electrons between insulators was no better than predicting none.", "caveats": ["By our own rule, a cell is partly crystallised if its cations' strongest Bragg peak is over half a perfect crystal's. Glassy ones have 0.15 to 0.4 of it, and some lie between.", "The hybrid's gaps of these glasses can miss those of real films by about 2 eV either way. Silica's is 9.9 eV against a measured 8.9 (Afanas'ev and Stesmans, 2000), and MgO's barriers on GaN are 2.3 eV for holes and 0.1 for electrons, against a measured 1.2 and 2.8 (Supardan and colleagues, 2019)."], "quench_ps": 13.8, "partly_crystallised": false, "strongest_bragg_peak_of_the_cations": 0.204, "barriers_ev": {"electrons": 2.473, "holes": 1.9}, "r2scan_gap_at_one_k_point_ev": 2.061, "largest_force_left_ev_angstrom": 0.215, "structure_from_learned_potential": {"lattice_angstrom": [[9.567, 5.524, 0.0], [-9.567, 5.524, 0.0], [0.0, 0.0, 46.784]], "sites_fractional": [["Ga", 0.0009, 0.5045, 0.599], ["Ga", 0.1709, 0.8404, 0.5985], ["Ga", 0.0017, 0.9983, 0.5982], ["Ga", 0.1589, 0.3309, 0.6014], ["Ga", 0.3315, 0.6679, 0.6002], ["Ga", 0.335, 0.1678, 0.6014], ["Ga", 0.4975, 0.4978, 0.5963], ["Ga", 0.6686, 0.8405, 0.5998], ["Ga", 0.4978, 0.9969, 0.6004], ["Ga", 0.6672, 0.3272, 0.5973], ["Ga", 0.8334, 0.6731, 0.5995], ["Ga", 0.8458, 0.1674, 0.598], ["N", 0.1673, 0.6715, 0.586], ["N", 0.3374, 0.007, 0.5852], ["N", 0.1687, 0.1704, 0.5876], ["N", 0.329, 0.4987, 0.5863], ["N", 0.4978, 0.831, 0.5861], ["N", 0.5005, 0.3313, 0.5851], ["N", 0.6637, 0.669, 0.5865], ["N", 0.8381, 0.999, 0.5844], ["N", 0.6719, 0.1601, 0.5865], ["N", 0.8316, 0.5024, 0.5872], ["N", 0.0023, 0.8325, 0.5845], ["N", 0.0037, 0.3426, 0.5841], ["Ga", 0.167, 0.6675, 0.5443], ["Ga", 0.3341, 0.0014, 0.5441], ["Ga", 0.1676, 0.1679, 0.5449], ["Ga", 0.3316, 0.4998, 0.5444], ["Ga", 0.4995, 0.8328, 0.5445], ["Ga", 0.4991, 0.3319, 0.5438], ["Ga", 0.6667, 0.6678, 0.5443], ["Ga", 0.8339, 0.9996, 0.5435], ["Ga", 0.6672, 0.1645, 0.5443], ["Ga", 0.8336, 0.5008, 0.5445], ["Ga", 0.0007, 0.8332, 0.5436], ["Ga", 0.0011, 0.3348, 0.5434], ["N", 0.0, 0.5, 0.5305], ["N", 0.1667, 0.8333, 0.5305], ["N", 0.0, 0.0, 0.5305], ["N", 0.1667, 0.3333, 0.5305], ["N", 0.3333, 0.6667, 0.5305], ["N", 0.3333, 0.1667, 0.5305], ["N", 0.5, 0.5, 0.5305], ["N", 0.6667, 0.8333, 0.5305], ["N", 0.5, 0.0, 0.5305], ["N", 0.6667, 0.3333, 0.5305], ["N", 0.8333, 0.6667, 0.5305], ["N", 0.8333, 0.1667, 0.5305], ["Ga", 0.0, 0.5, 0.4887], ["Ga", 0.1667, 0.8333, 0.4887], ["Ga", 0.0, 0.0, 0.4887], ["Ga", 0.1667, 0.3333, 0.4887], ["Ga", 0.3333, 0.6667, 0.4887], ["Ga", 0.3333, 0.1667, 0.4887], ["Ga", 0.5, 0.5, 0.4887], ["Ga", 0.6667, 0.8333, 0.4887], ["Ga", 0.5, 0.0, 0.4887], ["Ga", 0.6667, 0.3333, 0.4887], ["Ga", 0.8333, 0.6667, 0.4887], ["Ga", 0.8333, 0.1667, 0.4887], ["N", 0.1667, 0.6667, 0.475], ["N", 0.3333, 1.0, 0.475], ["N", 0.1667, 0.1667, 0.475], ["N", 0.3333, 0.5, 0.475], ["N", 0.5, 0.8333, 0.475], ["N", 0.5, 0.3333, 0.475], ["N", 0.6667, 0.6667, 0.475], ["N", 0.8333, 1.0, 0.475], ["N", 0.6667, 0.1667, 0.475], ["N", 0.8333, 0.5, 0.475], ["N", 0.0, 0.8333, 0.475], ["N", 1.0, 0.3333, 0.475], ["Ga", 0.1667, 0.6667, 0.4332], ["Ga", 0.3333, 1.0, 0.4332], ["Ga", 0.1667, 0.1667, 0.4332], ["Ga", 0.3333, 0.5, 0.4332], ["Ga", 0.5, 0.8333, 0.4332], ["Ga", 0.5, 0.3333, 0.4332], ["Ga", 0.6667, 0.6667, 0.4332], ["Ga", 0.8333, 1.0, 0.4332], ["Ga", 0.6667, 0.1667, 0.4332], ["Ga", 0.8333, 0.5, 0.4332], ["Ga", 0.0, 0.8333, 0.4332], ["Ga", 1.0, 0.3333, 0.4332], ["N", 0.0, 0.5, 0.4195], ["N", 0.1667, 0.8333, 0.4195], ["N", 0.0, 0.0, 0.4195], ["N", 0.1667, 0.3333, 0.4195], ["N", 0.3333, 0.6667, 0.4195], ["N", 0.3333, 0.1667, 0.4195], ["N", 0.5, 0.5, 0.4195], ["N", 0.6667, 0.8333, 0.4195], ["N", 0.5, 0.0, 0.4195], ["N", 0.6667, 0.3333, 0.4195], ["N", 0.8333, 0.6667, 0.4195], ["N", 0.8333, 0.1667, 0.4195], ["Ga", 0.0, 0.5, 0.3777], ["Ga", 0.1667, 0.8333, 0.3777], ["Ga", 0.0, 0.0, 0.3777], ["Ga", 0.1667, 0.3333, 0.3777], ["Ga", 0.3333, 0.6667, 0.3777], ["Ga", 0.3333, 0.1667, 0.3777], ["Ga", 0.5, 0.5, 0.3777], ["Ga", 0.6667, 0.8333, 0.3777], ["Ga", 0.5, 0.0, 0.3777], ["Ga", 0.6667, 0.3333, 0.3777], ["Ga", 0.8333, 0.6667, 0.3777], ["Ga", 0.8333, 0.1667, 0.3777], ["N", 0.1667, 0.6667, 0.364], ["N", 0.3333, 1.0, 0.364], ["N", 0.1667, 0.1667, 0.364], ["N", 0.3333, 0.5, 0.364], ["N", 0.5, 0.8333, 0.364], ["N", 0.5, 0.3333, 0.364], ["N", 0.6667, 0.6667, 0.364], ["N", 0.8333, 1.0, 0.364], ["N", 0.6667, 0.1667, 0.364], ["N", 0.8333, 0.5, 0.364], ["N", 0.0, 0.8333, 0.364], ["N", 1.0, 0.3333, 0.364], ["H", 0.3333, 1.0, 0.3422], ["H", 0.1667, 0.1667, 0.3422], ["H", 0.3333, 0.5, 0.3422], ["H", 0.5, 0.8333, 0.3422], ["H", 0.6667, 0.6667, 0.3422], ["H", 0.6667, 0.1667, 0.3422], ["H", 0.8333, 0.5, 0.3422], ["H", 0.0, 0.8333, 0.3422], ["H", 1.0, 0.3333, 0.3422], ["Ga", 0.9988, 0.4938, 0.0002], ["Ga", 0.1697, 0.837, 0.0011], ["Ga", 0.0006, 0.9953, 0.9989], ["Ga", 0.1703, 0.3308, 0.9999], ["Ga", 0.3323, 0.6636, 0.9982], ["Ga", 0.3319, 0.1695, 0.0035], ["Ga", 0.5076, 0.4993, 0.9989], ["Ga", 0.6663, 0.8314, 0.0004], ["Ga", 0.494, 0.9933, 0.0009], ["Ga", 0.6608, 0.3246, 0.9992], ["Ga", 0.8307, 0.6627, 0.0001], ["Ga", 0.836, 0.1673, 0.9999], ["N", 0.1641, 0.6661, 0.0128], ["N", 0.3321, 0.0022, 0.0153], ["N", 0.1612, 0.1632, 0.0143], ["N", 0.3397, 0.4992, 0.0128], ["N", 0.4968, 0.8276, 0.0135], ["N", 0.5028, 0.3338, 0.015], ["N", 0.6678, 0.6663, 0.0143], ["N", 0.8358, 1.0, 0.0127], ["N", 0.6644, 0.16, 0.013], ["N", 0.8311, 0.4923, 0.0122], ["N", 0.9986, 0.8282, 0.0135], ["N", 0.0028, 0.3322, 0.0145], ["Ga", 0.1666, 0.6666, 0.0551], ["Ga", 0.3333, 0.0003, 0.0564], ["Ga", 0.1651, 0.1664, 0.0558], ["Ga", 0.335, 0.5002, 0.0547], ["Ga", 0.4994, 0.8318, 0.0552], ["Ga", 0.5012, 0.3346, 0.0559], ["Ga", 0.6664, 0.6663, 0.0555], ["Ga", 0.8341, 0.0002, 0.0548], ["Ga", 0.6665, 0.1659, 0.0551], ["Ga", 0.833, 0.4987, 0.0549], ["Ga", 0.9997, 0.8328, 0.0553], ["Ga", 0.0006, 0.3331, 0.0556], ["N", 0.0, 0.5, 0.0692], ["N", 0.1667, 0.8333, 0.0692], ["N", 0.0, 0.0, 0.0692], ["N", 0.1667, 0.3333, 0.0692], ["N", 0.3333, 0.6667, 0.0692], ["N", 0.3333, 0.1667, 0.0692], ["N", 0.5, 0.5, 0.0692], ["N", 0.6667, 0.8333, 0.0692], ["N", 0.5, 0.0, 0.0692], ["N", 0.6667, 0.3333, 0.0692], ["N", 0.8333, 0.6667, 0.0692], ["N", 0.8333, 0.1667, 0.0692], ["Ga", 0.0, 0.5, 0.111], ["Ga", 0.1667, 0.8333, 0.111], ["Ga", 0.0, 0.0, 0.111], ["Ga", 0.1667, 0.3333, 0.111], ["Ga", 0.3333, 0.6667, 0.111], ["Ga", 0.3333, 0.1667, 0.111], ["Ga", 0.5, 0.5, 0.111], ["Ga", 0.6667, 0.8333, 0.111], ["Ga", 0.5, 0.0, 0.111], ["Ga", 0.6667, 0.3333, 0.111], ["Ga", 0.8333, 0.6667, 0.111], ["Ga", 0.8333, 0.1667, 0.111], ["N", 0.1667, 0.6667, 0.1247], ["N", 0.3333, 1.0, 0.1247], ["N", 0.1667, 0.1667, 0.1247], ["N", 0.3333, 0.5, 0.1247], ["N", 0.5, 0.8333, 0.1247], ["N", 0.5, 0.3333, 0.1247], ["N", 0.6667, 0.6667, 0.1247], ["N", 0.8333, 1.0, 0.1247], ["N", 0.6667, 0.1667, 0.1247], ["N", 0.8333, 0.5, 0.1247], ["N", 0.0, 0.8333, 0.1247], ["N", 1.0, 0.3333, 0.1247], ["Ga", 0.1667, 0.6667, 0.1665], ["Ga", 0.3333, 1.0, 0.1665], ["Ga", 0.1667, 0.1667, 0.1665], ["Ga", 0.3333, 0.5, 0.1665], ["Ga", 0.5, 0.8333, 0.1665], ["Ga", 0.5, 0.3333, 0.1665], ["Ga", 0.6667, 0.6667, 0.1665], ["Ga", 0.8333, 1.0, 0.1665], ["Ga", 0.6667, 0.1667, 0.1665], ["Ga", 0.8333, 0.5, 0.1665], ["Ga", 0.0, 0.8333, 0.1665], ["Ga", 1.0, 0.3333, 0.1665], ["N", 0.0, 0.5, 0.1802], ["N", 0.1667, 0.8333, 0.1802], ["N", 0.0, 0.0, 0.1802], ["N", 0.1667, 0.3333, 0.1802], ["N", 0.3333, 0.6667, 0.1802], ["N", 0.3333, 0.1667, 0.1802], ["N", 0.5, 0.5, 0.1802], ["N", 0.6667, 0.8333, 0.1802], ["N", 0.5, 0.0, 0.1802], ["N", 0.6667, 0.3333, 0.1802], ["N", 0.8333, 0.6667, 0.1802], ["N", 0.8333, 0.1667, 0.1802], ["Ga", 0.0, 0.5, 0.2221], ["Ga", 0.1667, 0.8333, 0.2221], ["Ga", 0.0, 0.0, 0.2221], ["Ga", 0.1667, 0.3333, 0.2221], ["Ga", 0.3333, 0.6667, 0.2221], ["Ga", 0.3333, 0.1667, 0.2221], ["Ga", 0.5, 0.5, 0.2221], ["Ga", 0.6667, 0.8333, 0.2221], ["Ga", 0.5, 0.0, 0.2221], ["Ga", 0.6667, 0.3333, 0.2221], ["Ga", 0.8333, 0.6667, 0.2221], ["Ga", 0.8333, 0.1667, 0.2221], ["N", 0.1667, 0.6667, 0.2357], ["N", 0.3333, 1.0, 0.2357], ["N", 0.1667, 0.1667, 0.2357], ["N", 0.3333, 0.5, 0.2357], ["N", 0.5, 0.8333, 0.2357], ["N", 0.5, 0.3333, 0.2357], ["N", 0.6667, 0.6667, 0.2357], ["N", 0.8333, 1.0, 0.2357], ["N", 0.6667, 0.1667, 0.2357], ["N", 0.8333, 0.5, 0.2357], ["N", 0.0, 0.8333, 0.2357], ["N", 1.0, 0.3333, 0.2357], ["H", 0.3333, 1.0, 0.2575], ["H", 0.1667, 0.1667, 0.2575], ["H", 0.3333, 0.5, 0.2575], ["H", 0.5, 0.8333, 0.2575], ["H", 0.6667, 0.6667, 0.2575], ["H", 0.6667, 0.1667, 0.2575], ["H", 0.8333, 0.5, 0.2575], ["H", 0.0, 0.8333, 0.2575], ["H", 1.0, 0.3333, 0.2575], ["O", 0.6329, 0.1374, 0.8627], ["O", 0.9755, 0.8512, 0.6782], ["O", 0.7028, 0.5175, 0.8158], ["O", 0.7522, 0.8006, 0.7884], ["O", 0.5491, 0.1265, 0.7886], ["O", 0.2443, 0.3667, 0.7895], ["B", 0.6148, 0.9583, 0.7095], ["O", 0.6902, 0.58, 0.9179], ["O", 0.7634, 0.877, 0.8359], ["O", 0.3169, 0.9742, 0.678], ["B", 0.0048, 0.884, 0.8948], ["O", 0.4907, 0.1792, 0.7439], ["O", 0.3546, 0.5846, 0.8149], ["O", 0.3986, 0.4036, 0.6807], ["B", 0.163, 0.4804, 0.9588], ["Ta", 0.1654, 0.0148, 0.6711], ["B", 0.8274, 0.8579, 0.8129], ["O", 0.043, 0.6965, 0.8358], ["B", 0.3361, 0.9607, 0.95], ["O", 0.2959, 0.647, 0.6393], ["O", 0.7765, 0.8852, 0.9174], ["O", 0.6742, 0.8246, 0.9623], ["B", 0.4651, 0.2452, 0.7227], ["O", 0.9545, 0.7487, 0.7371], ["O", 0.378, 0.0575, 0.9283], ["B", 0.0557, 0.9025, 0.7945], ["O", 0.9201, 0.5435, 0.6957], ["B", 0.48, 0.7839, 0.8984], ["O", 0.8345, 0.0932, 0.8903], ["O", 0.4497, 0.9626, 0.6381], ["O", 0.7296, 0.4885, 0.7231], ["O", 0.8147, 0.6446, 0.9613], ["B", 0.0872, 0.9209, 0.9463], ["O", 0.1157, 0.6155, 0.7404], ["O", 0.8357, 0.7195, 0.6371], ["O", 0.069, 0.8775, 0.9188], ["O", 0.5972, 0.2769, 0.9005], ["Ta", 0.5341, 0.325, 0.6606], ["O", 0.7272, 0.0767, 0.7743], ["O", 0.1929, 0.8971, 0.9602], ["O", 0.4725, 0.6402, 0.8961], ["B", 0.6906, 0.5788, 0.9482], ["B", 0.3523, 0.4687, 0.8051], ["O", 0.7142, 0.087, 0.718], ["O", 0.1327, 0.1653, 0.6774], ["B", 0.6135, 0.204, 0.8821], ["O", 0.7976, 0.1121, 0.6656], ["O", 0.6978, 0.4853, 0.6727], ["B", 0.6978, 0.9734, 0.6605], ["B", 0.8638, 0.99, 0.9007], ["O", 0.5665, 0.5005, 0.8554], ["O", 0.9747, 0.7918, 0.8729], ["O", 0.509, 0.8735, 0.7278], ["O", 0.99, 0.3149, 0.8685], ["B", 0.7231, 0.469, 0.7904], ["Ta", 0.6848, 0.9891, 0.8474], ["O", 0.0232, 0.9768, 0.9604], ["O", 0.0729, 0.3451, 0.8213], ["O", 0.9701, 0.2098, 0.6297], ["O", 0.1195, 0.6966, 0.8832], ["Ta", 0.9963, 0.93, 0.7345], ["B", 0.6626, 0.8561, 0.9353], ["B", 0.2428, 0.6971, 0.8785], ["B", 0.1347, 0.7448, 0.8138], ["B", 0.553, 0.2232, 0.7699], ["B", 0.9309, 0.309, 0.9459], ["O", 0.2119, 0.6075, 0.6962], ["O", 0.989, 0.1347, 0.7187], ["B", 0.3307, 0.9358, 0.6509], ["O", 0.1977, 0.88, 0.6375], ["O", 0.6913, 0.9113, 0.6355], ["O", 0.2061, 0.3531, 0.7108], ["O", 0.8068, 0.9048, 0.742], ["O", 0.0702, 0.985, 0.7707], ["B", 0.276, 0.6366, 0.8263], ["O", 0.6112, 0.9038, 0.6829], ["O", 0.8509, 0.5335, 0.7775], ["O", 0.407, 0.3491, 0.9101], ["O", 0.572, 0.7305, 0.7551], ["O", 0.3347, 0.2113, 0.9653], ["B", 0.225, 0.6244, 0.7258], ["B", 0.3278, 0.3551, 0.7075], ["B", 0.1048, 0.3142, 0.7946], ["O", 0.0132, 0.9663, 0.6368], ["O", 0.2635, 0.6355, 0.855], ["O", 0.8846, 0.3501, 0.7401], ["B", 0.4759, 0.7499, 0.7403], ["O", 0.4232, 0.9362, 0.965], ["Ta", 0.1541, 0.511, 0.6618], ["O", 0.5806, 0.9635, 0.8141], ["O", 0.0203, 0.3017, 0.6776], ["O", 0.8468, 0.1957, 0.9609], ["O", 0.5603, 0.861, 0.8728], ["B", 0.62, 0.0567, 0.7915], ["O", 0.0091, 0.2393, 0.7742], ["O", 0.9632, 0.8884, 0.8151], ["O", 0.0157, 0.4496, 0.9584], ["O", 0.2387, 0.3977, 0.6431], ["O", 0.1612, 0.0121, 0.7126], ["O", 0.1723, 0.3632, 0.961], ["Ta", 0.9186, 0.548, 0.739], ["O", 0.3889, 0.3115, 0.7267], ["B", 0.0881, 0.2319, 0.6979], ["O", 0.5582, 0.4967, 0.9601], ["B", 0.7827, 0.5081, 0.696], ["O", 0.0127, 0.4975, 0.6388], ["B", 0.3635, 0.4204, 0.6528], ["O", 0.9478, 0.3125, 0.9169], ["O", 0.6143, 0.3591, 0.777], ["B", 0.7097, 0.815, 0.762], ["Ta", 0.8645, 0.1757, 0.745], ["O", 0.979, 0.9928, 0.8899], ["O", 0.3422, 0.7626, 0.8981], ["O", 0.6201, 0.2879, 0.9604], ["O", 0.4802, 0.4573, 0.6362], ["B", 0.9293, 0.8354, 0.6502], ["B", 0.9278, 0.2035, 0.6573], ["O", 0.8513, 0.1529, 0.8327], ["B", 0.9249, 0.2398, 0.8922], ["O", 0.3369, 0.1772, 0.6422], ["B", 0.5765, 0.4916, 0.8262], ["O", 0.4672, 0.4537, 0.8085], ["O", 0.5041, 0.2316, 0.6952], ["Ta", 0.5347, 0.5191, 0.894], ["O", 0.5473, 0.8482, 0.9241], ["O", 0.6284, 0.2772, 0.6352], ["O", 0.2269, 0.7, 0.808], ["O", 0.342, 0.6412, 0.7392], ["B", 0.0451, 0.7252, 0.8644], ["O", 0.2631, 0.6136, 0.9616], ["B", 0.9693, 0.2685, 0.8404], ["Ta", 0.4672, 0.2528, 0.9378], ["O", 0.1366, 0.8425, 0.795]]}, "structure_after_r2scan": {"lattice_angstrom": [[9.567, 5.524, 0.0], [-9.567, 5.524, 0.0], [0.0, 0.0, 46.784]], "sites_fractional": [["Ga", 0.9993, 0.5018, 0.5996], ["Ga", 0.169, 0.8387, 0.5992], ["Ga", 0.9982, 0.997, 0.5991], ["Ga", 0.1607, 0.3315, 0.6001], ["Ga", 0.3296, 0.665, 0.6012], ["Ga", 0.3327, 0.1674, 0.6014], ["Ga", 0.4982, 0.4977, 0.596], ["Ga", 0.665, 0.8356, 0.6008], ["Ga", 0.4951, 0.9948, 0.6002], ["Ga", 0.6644, 0.3272, 0.5993], ["Ga", 0.8342, 0.6717, 0.6005], ["Ga", 0.8422, 0.1666, 0.5968], ["N", 0.166, 0.6697, 0.5867], ["N", 0.3351, 0.0058, 0.5855], ["N", 0.1656, 0.1674, 0.5874], ["N", 0.3303, 0.4992, 0.5859], ["N", 0.4961, 0.8289, 0.5865], ["N", 0.499, 0.3297, 0.5853], ["N", 0.6654, 0.6678, 0.5867], ["N", 0.8326, 0.9946, 0.5849], ["N", 0.6686, 0.1612, 0.5871], ["N", 0.8301, 0.5001, 0.5877], ["N", 0.0014, 0.8325, 0.585], ["N", 0.0038, 0.3412, 0.584], ["Ga", 0.167, 0.6673, 0.5447], ["Ga", 0.3337, 0.0012, 0.5443], ["Ga", 0.167, 0.167, 0.5448], ["Ga", 0.3321, 0.5004, 0.5442], ["Ga", 0.4993, 0.8323, 0.5448], ["Ga", 0.4992, 0.3317, 0.5439], ["Ga", 0.6674, 0.668, 0.5445], ["Ga", 0.8331, 0.9984, 0.5437], ["Ga", 0.6664, 0.1653, 0.5445], ["Ga", 0.8331, 0.5004, 0.5449], ["Ga", 0.0005, 0.8331, 0.544], ["Ga", 0.0015, 0.3352, 0.5433], ["N", 0.0, 0.5, 0.5305], ["N", 0.1667, 0.8333, 0.5305], ["N", 0.0, 0.0, 0.5305], ["N", 0.1667, 0.3333, 0.5305], ["N", 0.3333, 0.6667, 0.5305], ["N", 0.3333, 0.1667, 0.5305], ["N", 0.5, 0.5, 0.5305], ["N", 0.6667, 0.8333, 0.5305], ["N", 0.5, 0.0, 0.5305], ["N", 0.6667, 0.3333, 0.5305], ["N", 0.8333, 0.6667, 0.5305], ["N", 0.8333, 0.1667, 0.5305], ["Ga", 0.0, 0.5, 0.4887], ["Ga", 0.1667, 0.8333, 0.4887], ["Ga", 0.0, 0.0, 0.4887], ["Ga", 0.1667, 0.3333, 0.4887], ["Ga", 0.3333, 0.6667, 0.4887], ["Ga", 0.3333, 0.1667, 0.4887], ["Ga", 0.5, 0.5, 0.4887], ["Ga", 0.6667, 0.8333, 0.4887], ["Ga", 0.5, 0.0, 0.4887], ["Ga", 0.6667, 0.3333, 0.4887], ["Ga", 0.8333, 0.6667, 0.4887], ["Ga", 0.8333, 0.1667, 0.4887], ["N", 0.1667, 0.6667, 0.475], ["N", 0.3333, 1.0, 0.475], ["N", 0.1667, 0.1667, 0.475], ["N", 0.3333, 0.5, 0.475], ["N", 0.5, 0.8333, 0.475], ["N", 0.5, 0.3333, 0.475], ["N", 0.6667, 0.6667, 0.475], ["N", 0.8333, 1.0, 0.475], ["N", 0.6667, 0.1667, 0.475], ["N", 0.8333, 0.5, 0.475], ["N", 0.0, 0.8333, 0.475], ["N", 1.0, 0.3333, 0.475], ["Ga", 0.1667, 0.6667, 0.4332], ["Ga", 0.3333, 1.0, 0.4332], ["Ga", 0.1667, 0.1667, 0.4332], ["Ga", 0.3333, 0.5, 0.4332], ["Ga", 0.5, 0.8333, 0.4332], ["Ga", 0.5, 0.3333, 0.4332], ["Ga", 0.6667, 0.6667, 0.4332], ["Ga", 0.8333, 1.0, 0.4332], ["Ga", 0.6667, 0.1667, 0.4332], ["Ga", 0.8333, 0.5, 0.4332], ["Ga", 0.0, 0.8333, 0.4332], ["Ga", 1.0, 0.3333, 0.4332], ["N", 0.0, 0.5, 0.4195], ["N", 0.1667, 0.8333, 0.4195], ["N", 0.0, 0.0, 0.4195], ["N", 0.1667, 0.3333, 0.4195], ["N", 0.3333, 0.6667, 0.4195], ["N", 0.3333, 0.1667, 0.4195], ["N", 0.5, 0.5, 0.4195], ["N", 0.6667, 0.8333, 0.4195], ["N", 0.5, 0.0, 0.4195], ["N", 0.6667, 0.3333, 0.4195], ["N", 0.8333, 0.6667, 0.4195], ["N", 0.8333, 0.1667, 0.4195], ["Ga", 0.0, 0.5, 0.3777], ["Ga", 0.1667, 0.8333, 0.3777], ["Ga", 0.0, 0.0, 0.3777], ["Ga", 0.1667, 0.3333, 0.3777], ["Ga", 0.3333, 0.6667, 0.3777], ["Ga", 0.3333, 0.1667, 0.3777], ["Ga", 0.5, 0.5, 0.3777], ["Ga", 0.6667, 0.8333, 0.3777], ["Ga", 0.5, 0.0, 0.3777], ["Ga", 0.6667, 0.3333, 0.3777], ["Ga", 0.8333, 0.6667, 0.3777], ["Ga", 0.8333, 0.1667, 0.3777], ["N", 0.1667, 0.6667, 0.364], ["N", 0.3333, 1.0, 0.364], ["N", 0.1667, 0.1667, 0.364], ["N", 0.3333, 0.5, 0.364], ["N", 0.5, 0.8333, 0.364], ["N", 0.5, 0.3333, 0.364], ["N", 0.6667, 0.6667, 0.364], ["N", 0.8333, 1.0, 0.364], ["N", 0.6667, 0.1667, 0.364], ["N", 0.8333, 0.5, 0.364], ["N", 0.0, 0.8333, 0.364], ["N", 1.0, 0.3333, 0.364], ["H", 0.3333, 1.0, 0.3422], ["H", 0.1667, 0.1667, 0.3422], ["H", 0.3333, 0.5, 0.3422], ["H", 0.5, 0.8333, 0.3422], ["H", 0.6667, 0.6667, 0.3422], ["H", 0.6667, 0.1667, 0.3422], ["H", 0.8333, 0.5, 0.3422], ["H", 0.0, 0.8333, 0.3422], ["H", 1.0, 0.3333, 0.3422], ["Ga", 0.0011, 0.4983, 0.0011], ["Ga", 0.1698, 0.8391, 0.0011], ["Ga", 0.001, 0.9976, 0.9989], ["Ga", 0.1706, 0.3341, 0.0002], ["Ga", 0.3352, 0.6677, 0.9989], ["Ga", 0.3333, 0.1721, 0.0027], ["Ga", 0.5084, 0.5036, 0.9989], ["Ga", 0.6685, 0.8359, 0.0], ["Ga", 0.4941, 0.9947, 0.001], ["Ga", 0.661, 0.327, 0.9987], ["Ga", 0.8312, 0.6646, 1.0], ["Ga", 0.837, 0.1721, 0.9997], ["N", 0.1666, 0.6697, 0.0131], ["N", 0.3324, 0.0046, 0.0152], ["N", 0.1632, 0.1661, 0.0139], ["N", 0.3403, 0.5019, 0.0132], ["N", 0.4994, 0.8309, 0.0138], ["N", 0.5034, 0.3368, 0.0145], ["N", 0.6694, 0.6705, 0.0142], ["N", 0.8378, 0.0046, 0.0126], ["N", 0.664, 0.1623, 0.0128], ["N", 0.8313, 0.4944, 0.0123], ["N", 0.999, 0.8302, 0.0136], ["N", 0.004, 0.3352, 0.0149], ["Ga", 0.1669, 0.6672, 0.0552], ["Ga", 0.3333, 0.0007, 0.0562], ["Ga", 0.1654, 0.1667, 0.0555], ["Ga", 0.335, 0.5004, 0.0548], ["Ga", 0.4998, 0.8324, 0.0553], ["Ga", 0.5011, 0.3348, 0.0556], ["Ga", 0.6665, 0.6669, 0.0553], ["Ga", 0.8343, 0.0009, 0.0547], ["Ga", 0.6664, 0.1662, 0.055], ["Ga", 0.8327, 0.4989, 0.0549], ["Ga", 0.9996, 0.8328, 0.0553], ["Ga", 0.0006, 0.3332, 0.0558], ["N", 0.0, 0.5, 0.0692], ["N", 0.1667, 0.8333, 0.0692], ["N", 0.0, 0.0, 0.0692], ["N", 0.1667, 0.3333, 0.0692], ["N", 0.3333, 0.6667, 0.0692], ["N", 0.3333, 0.1667, 0.0692], ["N", 0.5, 0.5, 0.0692], ["N", 0.6667, 0.8333, 0.0692], ["N", 0.5, 0.0, 0.0692], ["N", 0.6667, 0.3333, 0.0692], ["N", 0.8333, 0.6667, 0.0692], ["N", 0.8333, 0.1667, 0.0692], ["Ga", 0.0, 0.5, 0.111], ["Ga", 0.1667, 0.8333, 0.111], ["Ga", 0.0, 0.0, 0.111], ["Ga", 0.1667, 0.3333, 0.111], ["Ga", 0.3333, 0.6667, 0.111], ["Ga", 0.3333, 0.1667, 0.111], ["Ga", 0.5, 0.5, 0.111], ["Ga", 0.6667, 0.8333, 0.111], ["Ga", 0.5, 0.0, 0.111], ["Ga", 0.6667, 0.3333, 0.111], ["Ga", 0.8333, 0.6667, 0.111], ["Ga", 0.8333, 0.1667, 0.111], ["N", 0.1667, 0.6667, 0.1247], ["N", 0.3333, 1.0, 0.1247], ["N", 0.1667, 0.1667, 0.1247], ["N", 0.3333, 0.5, 0.1247], ["N", 0.5, 0.8333, 0.1247], ["N", 0.5, 0.3333, 0.1247], ["N", 0.6667, 0.6667, 0.1247], ["N", 0.8333, 1.0, 0.1247], ["N", 0.6667, 0.1667, 0.1247], ["N", 0.8333, 0.5, 0.1247], ["N", 0.0, 0.8333, 0.1247], ["N", 1.0, 0.3333, 0.1247], ["Ga", 0.1667, 0.6667, 0.1665], ["Ga", 0.3333, 1.0, 0.1665], ["Ga", 0.1667, 0.1667, 0.1665], ["Ga", 0.3333, 0.5, 0.1665], ["Ga", 0.5, 0.8333, 0.1665], ["Ga", 0.5, 0.3333, 0.1665], ["Ga", 0.6667, 0.6667, 0.1665], ["Ga", 0.8333, 1.0, 0.1665], ["Ga", 0.6667, 0.1667, 0.1665], ["Ga", 0.8333, 0.5, 0.1665], ["Ga", 0.0, 0.8333, 0.1665], ["Ga", 1.0, 0.3333, 0.1665], ["N", 0.0, 0.5, 0.1802], ["N", 0.1667, 0.8333, 0.1802], ["N", 0.0, 0.0, 0.1802], ["N", 0.1667, 0.3333, 0.1802], ["N", 0.3333, 0.6667, 0.1802], ["N", 0.3333, 0.1667, 0.1802], ["N", 0.5, 0.5, 0.1802], ["N", 0.6667, 0.8333, 0.1802], ["N", 0.5, 0.0, 0.1802], ["N", 0.6667, 0.3333, 0.1802], ["N", 0.8333, 0.6667, 0.1802], ["N", 0.8333, 0.1667, 0.1802], ["Ga", 0.0, 0.5, 0.2221], ["Ga", 0.1667, 0.8333, 0.2221], ["Ga", 0.0, 0.0, 0.2221], ["Ga", 0.1667, 0.3333, 0.2221], ["Ga", 0.3333, 0.6667, 0.2221], ["Ga", 0.3333, 0.1667, 0.2221], ["Ga", 0.5, 0.5, 0.2221], ["Ga", 0.6667, 0.8333, 0.2221], ["Ga", 0.5, 0.0, 0.2221], ["Ga", 0.6667, 0.3333, 0.2221], ["Ga", 0.8333, 0.6667, 0.2221], ["Ga", 0.8333, 0.1667, 0.2221], ["N", 0.1667, 0.6667, 0.2357], ["N", 0.3333, 1.0, 0.2357], ["N", 0.1667, 0.1667, 0.2357], ["N", 0.3333, 0.5, 0.2357], ["N", 0.5, 0.8333, 0.2357], ["N", 0.5, 0.3333, 0.2357], ["N", 0.6667, 0.6667, 0.2357], ["N", 0.8333, 1.0, 0.2357], ["N", 0.6667, 0.1667, 0.2357], ["N", 0.8333, 0.5, 0.2357], ["N", 0.0, 0.8333, 0.2357], ["N", 1.0, 0.3333, 0.2357], ["H", 0.3333, 1.0, 0.2575], ["H", 0.1667, 0.1667, 0.2575], ["H", 0.3333, 0.5, 0.2575], ["H", 0.5, 0.8333, 0.2575], ["H", 0.6667, 0.6667, 0.2575], ["H", 0.6667, 0.1667, 0.2575], ["H", 0.8333, 0.5, 0.2575], ["H", 0.0, 0.8333, 0.2575], ["H", 1.0, 0.3333, 0.2575], ["O", 0.6163, 0.1126, 0.859], ["O", 0.9723, 0.8541, 0.6803], ["O", 0.6961, 0.5114, 0.8151], ["O", 0.7269, 0.7601, 0.7812], ["O", 0.5186, 0.078, 0.7732], ["O", 0.233, 0.3558, 0.7916], ["B", 0.6097, 0.946, 0.7114], ["O", 0.6887, 0.5782, 0.9176], ["O", 0.7261, 0.8413, 0.8274], ["O", 0.3272, 0.9857, 0.6773], ["B", 0.0097, 0.9003, 0.8941], ["O", 0.4641, 0.2338, 0.7506], ["O", 0.3434, 0.5778, 0.8153], ["O", 0.386, 0.415, 0.6793], ["B", 0.1717, 0.4899, 0.9593], ["Ta", 0.1699, 0.02, 0.6707], ["B", 0.7984, 0.8245, 0.8057], ["O", 0.0361, 0.7005, 0.8351], ["B", 0.3304, 0.9521, 0.9497], ["O", 0.2881, 0.6302, 0.6402], ["O", 0.776, 0.8802, 0.9159], ["O", 0.6856, 0.8469, 0.9621], ["B", 0.4314, 0.2667, 0.7256], ["O", 0.9624, 0.7389, 0.7358], ["O", 0.3722, 0.0449, 0.9274], ["B", 0.037, 0.8871, 0.7901], ["O", 0.8944, 0.5219, 0.6976], ["B", 0.4794, 0.7804, 0.898], ["O", 0.8442, 0.1107, 0.9013], ["O", 0.4496, 0.9547, 0.6379], ["O", 0.7183, 0.4876, 0.7279], ["O", 0.8139, 0.6474, 0.9612], ["B", 0.0851, 0.9213, 0.946], ["O", 0.1108, 0.602, 0.7409], ["O", 0.8459, 0.7089, 0.6389], ["O", 0.0671, 0.883, 0.9182], ["O", 0.5935, 0.2507, 0.8991], ["Ta", 0.5224, 0.3307, 0.6631], ["O", 0.7273, 0.0619, 0.7747], ["O", 0.1875, 0.8917, 0.9599], ["O", 0.4648, 0.6349, 0.8977], ["B", 0.6895, 0.5828, 0.9481], ["B", 0.3434, 0.4626, 0.8056], ["O", 0.7107, 0.0776, 0.7181], ["O", 0.1283, 0.1645, 0.6777], ["B", 0.6035, 0.1775, 0.8797], ["O", 0.7618, 0.0812, 0.6617], ["O", 0.6771, 0.4891, 0.6775], ["B", 0.6733, 0.9371, 0.6611], ["B", 0.8689, 0.001, 0.9033], ["O", 0.5642, 0.5023, 0.8549], ["O", 0.9826, 0.8147, 0.871], ["O", 0.5117, 0.8663, 0.7317], ["O", 0.9796, 0.3072, 0.8702], ["B", 0.7257, 0.451, 0.7928], ["Ta", 0.6621, 0.9606, 0.8417], ["O", 0.0233, 0.9781, 0.9606], ["O", 0.0554, 0.3187, 0.8234], ["O", 0.9489, 0.1908, 0.6291], ["O", 0.1298, 0.7238, 0.8819], ["Ta", 0.9904, 0.9127, 0.7294], ["B", 0.6668, 0.8611, 0.9343], ["B", 0.2453, 0.71, 0.8774], ["B", 0.1225, 0.7394, 0.8122], ["B", 0.543, 0.2102, 0.7695], ["B", 0.9371, 0.3308, 0.9471], ["O", 0.1859, 0.6162, 0.6936], ["O", 0.9874, 0.1367, 0.7185], ["B", 0.3332, 0.9356, 0.651], ["O", 0.1979, 0.8772, 0.6384], ["O", 0.6659, 0.8542, 0.6393], ["O", 0.1803, 0.3738, 0.7023], ["O", 0.7967, 0.8723, 0.7356], ["O", 0.0535, 0.9708, 0.7665], ["B", 0.2651, 0.6327, 0.8257], ["O", 0.5982, 0.8801, 0.6857], ["O", 0.8507, 0.5243, 0.7788], ["O", 0.4134, 0.3448, 0.9094], ["O", 0.5612, 0.6887, 0.7449], ["O", 0.338, 0.2038, 0.964], ["B", 0.2125, 0.6191, 0.7227], ["B", 0.3012, 0.3687, 0.7039], ["B", 0.0929, 0.2983, 0.7964], ["O", 0.0095, 0.9603, 0.6378], ["O", 0.2589, 0.6409, 0.8543], ["O", 0.8766, 0.3403, 0.741], ["B", 0.4689, 0.7279, 0.7357], ["O", 0.4178, 0.9316, 0.9656], ["Ta", 0.1438, 0.4956, 0.6626], ["O", 0.5527, 0.9494, 0.8097], ["O", 0.9838, 0.2731, 0.6761], ["O", 0.8503, 0.2163, 0.9615], ["O", 0.56, 0.8477, 0.8709], ["B", 0.5998, 0.0305, 0.7851], ["O", 0.0013, 0.229, 0.7751], ["O", 0.9355, 0.8647, 0.8093], ["O", 0.0261, 0.4666, 0.9606], ["O", 0.2232, 0.3802, 0.6409], ["O", 0.1682, 0.0124, 0.7116], ["O", 0.1739, 0.3687, 0.9614], ["Ta", 0.9137, 0.5379, 0.7401], ["O", 0.341, 0.3198, 0.7259], ["B", 0.0646, 0.2254, 0.6948], ["O", 0.558, 0.51, 0.9602], ["B", 0.7617, 0.5001, 0.7002], ["O", 0.0055, 0.4841, 0.6392], ["B", 0.3525, 0.4188, 0.6506], ["O", 0.9585, 0.3447, 0.9182], ["O", 0.6389, 0.3134, 0.7865], ["B", 0.6964, 0.7752, 0.7539], ["Ta", 0.8623, 0.1696, 0.7451], ["O", 0.985, 0.0103, 0.8908], ["O", 0.3459, 0.7693, 0.8971], ["O", 0.6187, 0.2922, 0.9597], ["O", 0.4731, 0.4558, 0.6357], ["B", 0.9284, 0.83, 0.6517], ["B", 0.8947, 0.1772, 0.6555], ["O", 0.8459, 0.1169, 0.8384], ["B", 0.9279, 0.2514, 0.8965], ["O", 0.3294, 0.178, 0.6425], ["B", 0.5716, 0.4893, 0.8258], ["O", 0.4613, 0.4514, 0.8082], ["O", 0.4768, 0.2449, 0.6994], ["Ta", 0.5335, 0.5191, 0.8939], ["O", 0.5496, 0.85, 0.9231], ["O", 0.6222, 0.2876, 0.6378], ["O", 0.2112, 0.6893, 0.8068], ["O", 0.3336, 0.6274, 0.7319], ["B", 0.0487, 0.7431, 0.863], ["O", 0.276, 0.6208, 0.9617], ["B", 0.9584, 0.2449, 0.8439], ["Ta", 0.4666, 0.2406, 0.9359], ["O", 0.1245, 0.8345, 0.7926]]}, "definitions": "The barrier for holes is the channel's valence edge less the insulator's, and that for electrons is the insulator's conduction edge less the channel's. By our own rule, the glass's valence edge passes over one filled level for every 20 anions, which in oxides usually puts it 0.2 to 0.7 eV under the highest, and with nitrogen can put it further. Its conduction edge passes over up to as many empty levels that are spread over fewer than ten atoms.", "run_times": ["r²SCAN and HSE06 on the channel's crystal (4 atoms): 11 s on 16 vCPUs (Intel Xeon).", "melt, quench and vibrations of the glass with PET-MAD, 6 runs (119 atoms): 3,123 to 4,122 s each on 4 vCPUs (AMD EPYC).", "r²SCAN relaxation of the glass in the DFT code, 6 runs (119 atoms): 272 to 992 s each on 16 vCPUs (AMD EPYC, Intel Xeon).", "levels of the glass in the DFT code, once with HSE06 and twice with dielectric-dependent PBE0, 6 runs (119 atoms): 239 to 774 s each on 16 vCPUs (AMD EPYC, Intel Xeon).", "melt and quench of the insulator on the channel with PET-MAD, 10 runs (301 atoms): 1,010 to 2,274 s each on 16 vCPUs (AMD EPYC, Intel Xeon).", "r²SCAN relaxation of the stack in the DFT code, 10 runs (391 atoms): 358 to 926 s each on 16 vCPUs (AMD EPYC, Intel Xeon)."]}